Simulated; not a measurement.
{"material": "amorphous As₃₁Sb₂₈Si₇Se₃₄", "family": "infrared chalcogenide glasses", "design": {"base": "Se", "second": "Sb", "second_percent": 28, "third": "As", "third_percent": 31, "fourth": "Si", "fourth_percent": 7}, "nominal_atomic_percent": {"As": 31.0, "Sb": 28.0, "Se": 34.0, "Si": 7.0}, "method": "One cell of this glass, which learned potentials quenched from the melt and DFT then relaxed. One cell's values scatter about the glass's. The melts were cooled under a load, which was chosen to bring six trial glasses near their measured densities. So fast a quench leaves more disorder than a real glass has, and the composition may really crystallise or unmix. VASP then calculated the cells in r²SCAN+rVV10 at one k-point, without spin. A cell counts as relaxed if no force is over 0.15 eV/Å. A learned potential proposes how the ions follow a strain or a field, and directions in which it slides are pinned. That can leave one cell's modulus a fifth too high. The moduli are Voigt's averages, an upper bound. Neighbours are counted within 0.4 Å of the sum of their covalent radii but not across four-membered rings, and their means are over the atoms. The mean bond length averages each kind of bond's median. The formation energy is from the elements' crystals and molecules, whose runs had their own cutoff and k-meshes, with no correction. The electrons' responses are plain r²SCAN's. The spectrum is of independent electrons on a finer mesh, with the empty bands raised by HSE06's shift. Tauc's line is fitted where α is 100,000 to 400,000 per cm. The index is at 1550 nm, from that spectrum alone. The index leaves out the defects' absorption, below the Tauc gap or under 0.25 eV in r²SCAN. A nearly gapless cell's index can be a fifth from the others'.", "check_against_measurements": {"summary": "Against measurements on chalcogenide films and glasses, this method's mean error, and its root-mean-square error in a change, were: density 3% low and 4% (32 cases, and 1 with no value); Young's modulus 14% low and 20% (32 cases); index 7% high and 11% (18 cases); dielectric constant κ 4% high and 24% (8 cases, and 2 with no value); Tauc gap 22% low and 29% (27 cases). Over amorphous materials of all sorts, they were 1% high and 2% for 50 bond lengths, and 1% high and 13% for 53 coordination numbers. Between like materials the Tauc gap did no better than predicting no change. There were too few cases to judge dielectric constant κ. No formation energy or thermal conductivity was compared.", "properties": {"density": {"bar": "met", "least_change_taken_as_resolved": "10%"}, "Young's modulus": {"bar": "missed, with an error in a change of 20%, against a bar of 13% and 44% for predicting no change", "least_change_taken_as_resolved": "22%"}, "refractive index": {"bar": "missed, with an error in a change of 11%, against a bar of 3.5% and 22% for predicting no change", "least_change_taken_as_resolved": "13%"}, "mean bond length": {"bar": "missed, with an error in a change of 2.7% among films, against a bar of 2% and 22% for predicting no change", "least_change_taken_as_resolved": "4%"}, "mean coordination number": {"bar": "missed, with an error in a change of 13% (15% among films), against a bar of 10% and 69% for predicting no change", "least_change_taken_as_resolved": "17%"}}, "failed": {"Tauc gap, between like materials": "an error in a change of 29%, against a bar of 9% and 24% for predicting no change"}}, "atoms_in_the_cell": {"As": 30, "Sb": 28, "Se": 33, "Si": 7}, "density_g_per_cm3": 4.918, "youngs_modulus_gpa": 22.019, "mean_coordination": 2.796, "mean_bond_length_angstrom": 2.572, "formation_energy_ev_per_atom": -0.062, "refractive_index": 3.968, "tauc_gap_ev": 0.917, "bulk_modulus_gpa": 18.768, "shear_modulus_gpa": 8.44, "hse06_gap_between_levels_at_gamma_ev": 0.665, "failures": ["It gave no response to a field. The electrons didn't reach self-consistency."], "structure_from_the_learned_potential": {"cubic_cell_side_angstrom": 14.105, "positions_angstrom": {"As": [[4.735, 4.641, 1.091], [6.648, 6.738, 13.553], [1.006, 2.934, 9.844], [4.489, 5.741, 12.984], [4.703, 13.149, 9.335], [1.7, 6.411, 10.735], [12.288, 7.339, 8.58], [8.461, 0.456, 4.992], [1.541, 9.019, 7.213], [1.461, 6.976, 5.866], [2.836, 2.406, 3.855], [1.624, 12.734, 4.822], [5.649, 6.886, 1.689], [6.634, 0.938, 3.338], [4.524, 7.804, 10.089], [12.128, 11.178, 8.674], [6.618, 3.212, 0.471], [10.928, 13.005, 11.12], [7.573, 12.648, 6.303], [2.649, 2.509, 11.629], [7.713, 6.232, 2.829], [10.963, 9.203, 9.568], [1.895, 0.29, 12.39], [3.687, 11.144, 8.29], [4.929, 14.061, 6.088], [3.216, 9.894, 10.339], [5.06, 2.059, 4.913], [1.198, 1.071, 5.125], [9.916, 10.682, 4.149], [9.781, 11.461, 6.457]], "Sb": [[11.324, 13.79, 13.677], [11.812, 1.316, 10.417], [13.256, 11.644, 11.118], [8.528, 4.869, 13.459], [2.777, 9.431, 1.87], [13.685, 4.802, 11.228], [5.768, 9.95, 6.922], [6.862, 8.4, 11.395], [2.676, 1.308, 1.394], [11.686, 7.952, 6.079], [9.087, 9.146, 7.604], [0.773, 8.696, 9.725], [13.473, 0.882, 3.123], [9.973, 13.178, 3.19], [4.119, 12.827, 11.956], [10.873, 5.154, 9.425], [12.34, 3.292, 7.603], [13.619, 7.192, 3.943], [1.641, 4.422, 13.274], [5.433, 3.833, 11.231], [7.381, 10.087, 3.612], [3.133, 0.761, 7.919], [1.467, 12.56, 7.48], [13.266, 4.318, 3.971], [11.512, 4.581, 1.622], [7.466, 13.496, 8.9], [3.788, 6.845, 4.433], [13.374, 10.278, 6.435]], "Se": [[7.67, 5.295, 10.965], [10.248, 7.183, 12.52], [9.422, 2.364, 10.723], [12.486, 1.866, 12.918], [8.415, 11.574, 12.57], [9.87, 2.911, 2.847], [5.236, 7.568, 7.807], [8.301, 9.256, 1.285], [0.992, 13.481, 1.695], [13.703, 7.195, 14.097], [10.866, 7.085, 2.24], [3.771, 9.383, 4.577], [0.714, 13.653, 10.392], [8.8, 4.782, 7.781], [6.361, 12.495, 1.18], [4.456, 4.466, 8.821], [7.592, 7.732, 4.72], [11.79, 10.108, 0.158], [1.143, 4.911, 7.056], [3.962, 12.632, 4.445], [7.222, 10.501, 9.117], [8.995, 0.9, 14.027], [5.25, 9.728, 13.096], [6.793, 1.876, 8.167], [12.171, 13.312, 4.594], [2.219, 6.852, 2.284], [6.759, 4.505, 4.185], [10.505, 1.376, 7.454], [1.66, 10.003, 13.395], [11.326, 4.649, 5.652], [6.003, 0.519, 12.217], [0.362, 10.135, 2.584], [0.759, 3.064, 1.153]], "Si": [[13.957, 9.45, 0.465], [11.476, 7.805, 0.118], [7.472, 13.452, 13.484], [8.891, 2.626, 8.497], [7.021, 10.632, 0.025], [7.572, 3.016, 2.636], [2.225, 4.827, 9.099]]}}, "structure_relaxed_by_dft": {"cubic_cell_side_angstrom": 14.188, "positions_angstrom": {"As": [[4.746, 4.647, 0.956], [6.699, 6.869, 13.521], [1.053, 3.019, 10.063], [4.607, 5.743, 12.905], [4.748, 13.132, 9.468], [1.76, 6.556, 10.831], [12.399, 7.352, 8.614], [8.416, 0.474, 5.066], [1.419, 9.171, 7.162], [1.392, 7.01, 5.952], [2.796, 2.477, 3.968], [1.51, 12.848, 5.042], [5.575, 6.948, 1.532], [6.576, 0.946, 3.402], [4.651, 7.816, 10.053], [12.069, 11.183, 8.632], [6.699, 3.254, 0.406], [11.016, 13.144, 11.132], [7.489, 12.682, 6.299], [2.747, 2.667, 11.826], [7.649, 6.29, 2.674], [10.952, 9.18, 9.521], [2.003, 0.477, 12.637], [3.782, 11.213, 8.182], [4.889, 0.01, 6.209], [3.366, 9.926, 10.236], [5.028, 2.124, 5.012], [1.176, 1.138, 5.262], [9.893, 10.745, 4.137], [9.729, 11.486, 6.471]], "Sb": [[11.404, 13.866, 13.689], [11.995, 1.328, 10.438], [13.239, 11.603, 11.089], [8.582, 5.01, 13.539], [2.926, 9.375, 1.77], [13.84, 4.948, 11.419], [5.835, 9.851, 6.778], [7.021, 8.545, 11.256], [2.59, 1.433, 1.44], [11.682, 7.87, 6.114], [9.043, 9.116, 7.56], [0.892, 8.841, 9.732], [13.545, 0.935, 3.266], [9.924, 13.28, 3.242], [4.062, 13.059, 12.202], [11.03, 5.153, 9.479], [12.438, 3.312, 7.581], [13.66, 7.234, 4.028], [1.672, 4.582, 13.475], [5.56, 3.806, 11.236], [7.357, 10.121, 3.573], [3.141, 0.676, 8.119], [1.397, 12.58, 7.731], [13.286, 4.373, 3.988], [11.453, 4.555, 1.663], [7.446, 13.564, 8.899], [3.726, 6.832, 4.545], [13.281, 10.287, 6.363]], "Se": [[7.814, 5.303, 11.014], [10.49, 7.238, 12.615], [9.616, 2.435, 10.78], [12.612, 1.843, 12.954], [8.654, 11.688, 12.692], [9.84, 2.947, 2.993], [5.319, 7.5, 7.773], [8.26, 9.241, 1.231], [0.971, 13.657, 1.794], [13.807, 7.167, 0.273], [10.821, 7.054, 2.29], [3.883, 9.376, 4.602], [0.79, 13.506, 10.559], [8.93, 4.826, 7.854], [6.417, 12.562, 1.109], [4.475, 4.462, 8.888], [7.615, 7.752, 4.624], [11.938, 10.109, 0.431], [1.159, 4.935, 7.183], [3.858, 12.733, 4.614], [7.275, 10.504, 9.09], [9.087, 0.954, 14.078], [5.423, 9.975, 12.843], [6.882, 1.919, 8.261], [12.175, 13.358, 4.587], [2.274, 6.838, 2.333], [6.676, 4.569, 4.051], [10.594, 1.403, 7.478], [1.682, 9.943, 13.524], [11.308, 4.599, 5.649], [6.138, 0.48, 12.216], [0.627, 10.215, 2.68], [0.598, 3.098, 1.119]], "Si": [[14.112, 9.445, 0.653], [11.587, 7.819, 0.229], [7.594, 13.552, 13.546], [9.004, 2.657, 8.57], [7.136, 10.728, 14.117], [7.558, 3.016, 2.61], [2.257, 4.899, 9.225]]}}, "run_times": ["melt and quench on a learned NEP in LAMMPS, and an anneal on PET-MAD-S 1.6, 6 runs (98 to 102 atoms): 1,476 to 1,625 s each on 4 vCPUs (AMD EPYC).", "r²SCAN+rVV10 relaxation in VASP, 6 runs (98 to 102 atoms): 451 to 1,785 s each on 16 vCPUs (AMD EPYC, Intel Xeon).", "r²SCAN response to a field in VASP, with no result: 8,598 s on 16 vCPUs (AMD EPYC).", "r²SCAN+rVV10 elastic constants in VASP, 6 runs (98 to 102 atoms): 693 to 1,774 s each on 16 vCPUs (AMD EPYC, Intel Xeon).", "HSE06 levels in VASP, 4 runs (98 to 102 atoms): 114 to 225 s each on 16 vCPUs (AMD EPYC, Intel Xeon).", "r²SCAN optical spectrum in VASP, 4 runs (98 to 102 atoms): 529 to 780 s each on 16 vCPUs (AMD EPYC).", "r²SCAN response to a field in VASP, 3 runs (98 to 102 atoms): 1,682 to 3,262 s each on 16 vCPUs (AMD EPYC, Intel Xeon).", "r²SCAN+rVV10 force constants in VASP, 2 runs (98 to 102 atoms): 382 to 912 s each on 16 vCPUs (AMD EPYC, Intel Xeon)."]}